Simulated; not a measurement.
{"formula": "TaW2", "space_group": "P-3m1", "property": "Bader charges", "method": {"name": "r²SCAN, with Bader's analysis of the density", "program": "our DFT code", "known_error": "In our tests on over 100 crystals, our DFT code's and VASP's mean charges of an element differed by 0.01 e in the median, and by about 0.3 e at most, in perchlorates, where our DFT code's match a calculation with all the electrons."}, "notes": ["A Bader charge is not an oxidation state: in a salt it's usually smaller, and in an alloy it also counts how the atoms share the space.", "Our own script averages the atoms' charges, and gives any maximum of the density on a bond between two like atoms of a non-metal or metalloid to those atoms.", "Electrons between the atoms, as in an electride, count as an atom's unless the density has a maximum there.", "The values leave out spin–orbit coupling."], "caution": "The crystal's structure or ground state is in some doubt; see the notes after the results.", "values": {"mean_charges_e": {"Ta": 0.64, "W": -0.32}, "mean_basin_volumes_Å3": {"Ta": 14.5, "W": 17.4}}, "structure": {"cell": {"a": 4.524, "c": 2.786}, "sites": [["Ta", "1a", 0, 0, 0], ["W", "2d", "1/3", "2/3", 0.3412]], "relaxed_in": "r²SCAN", "starting_structure": "a calculated one from the Alexandria database"}, "ground_state": {"method": "r²SCAN", "program": "our DFT code", "energy_above_hull_meV_per_atom": 34, "magnetic_order": "none"}, "notes_on_the_results": {"notes": ["The remaining notes are on the crystal's structure and ground state.", "The crystal lies 34 meV per atom above another structure of this formula, one from OQMD in space group I4/mmm."]}, "run_times": {"this_property": ["Our DFT code, r²SCAN single point with Bader charges (3 atoms, 4,608 k-points): 41 s on 4 vCPUs (Intel Xeon)."]}}